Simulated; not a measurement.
{"formula": "K2Cd(CN)4", "space_group": "Fd-3m", "property": "relaxed structure and ground state", "method": {"name": "vdW-DF-cx", "program": "VASP 6.6.1", "in_general": "The crystal is relaxed with density functional theory in VASP, a plane-wave PAW code, using vdW-DF-cx, a nonlocal van der Waals functional, with spin. DFT starts from a learned potential's guess (PET-MAD or PET-OMat) where that lies near the starting structure, and from the starting structure too where the guess goes far. A few collinear magnetic orders are tried wherever a moment survives, and the relaxation keeps the starting symmetry unless such an order lowers it. All this is at 0 K, for perfectly ordered crystals, without zero-point energy, spin–orbit coupling or a Hubbard U. VASP gives the energies, forces and stresses, and our own optimiser moves the atoms and the cell, with the stress corrected for the finite cutoff."}, "values": {"volume_Å3_per_atom": 24.36, "density_g_per_cm3": 1.83, "formation_energy_eV_per_atom": -0.058, "band_gap_eV": 5.99, "least_direct_gap_eV": 6.07, "magnetic_order": "none"}, "structure": {"origin_choice": 2, "cell": {"a": 12.895}, "sites": [["K", "16c", 0, 0, 0], ["Cd", "8b", 0.375, 0.375, 0.375], ["C", "32e", 0.2766, 0.2766, 0.2766], ["N", "32e", 0.2241, 0.2241, 0.2241]], "relaxed_in": "vdW-DF-cx", "starting_structure": "a calculated one from the Materials Project", "before_relaxation": {"space_group": "Fd-3m", "origin_choice": 2, "cell": {"a": 13.063}, "sites": [["K", "16c", 0, 0, 0], ["Cd", "8b", 0.375, 0.375, 0.375], ["C", "32e", 0.2767, 0.2767, 0.2767], ["N", "32e", 0.2249, 0.2249, 0.2249]]}}, "notes_on_the_results": {"notes": ["Relaxed K₂Cd(CN)₄: space group Fd-3m, 22 atoms in the primitive cell, 24.36 Å³ per atom, 1.83 g/cm³", "Neighbours: K has 6 N at 2.93 Å [KN₆ octahedron, angles 76 to 104°]. Cd has 4 C at 2.20 Å [CdC₄ tetrahedron]. C has 1 N at 1.17 Å and 1 Cd at 2.20 Å (N–C–Cd 180°). N has 1 C at 1.17 Å and 3 K at 2.93 Å.", "Formation energy: −0.058 eV per atom, from bcc K (space group Im-3m), hcp Cd (space group P6_3/mmc), graphite (space group P6_3/mmc) and N₂ molecules.", "Magnetism: no moments survive from a start with parallel spins.", "Band gap (vdW-DF-cx): 5.99 eV, indirect, from X to Γ. The least direct gap is 6.07 eV, at X."]}, "run_times": {"this_calculation": ["The learned potential PET-MAD, first guess at the structure, which DFT may not use (22 atoms): 13 s on 4 vCPUs (AMD EPYC).", "VASP, vdW-DF-cx single point, 2 runs (22 atoms): 56 s (2×2×2 k-mesh, spin-polarised, light settings) and 1.7 min (4×4×4 k-mesh) on 32 vCPUs (Intel Xeon).", "The learned potential PET-OMat, finite-difference Hessian to precondition DFT's relaxation (22 atoms): 10 s on 4 vCPUs (AMD EPYC).", "VASP, vdW-DF-cx relaxation (22 atoms, 2×2×2 k-mesh, 4 steps): 2.9 min on 32 vCPUs (Intel Xeon).", "VASP, vdW-DF-cx single point with band energies (22 atoms, 16 k-points, bands at 46 k-points): 6.5 min on 32 vCPUs (AMD EPYC).", "Together these used 6.4 vCPU-hours."]}}